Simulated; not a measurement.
{"formula": "Sr9Cu2Zn4O14", "space_group": "C2/m", "property": "elastic stiffness", "method": {"name": "r²SCAN, from the stresses under strains of about 1% with the atoms relaxed, at 0 K", "program": "dft", "known_error": "In our tests of r²SCAN on semiconductors and insulators without moments, the bulk modulus was typically 6% from the measured one (167 crystals), and the shear modulus 4%, mostly too high (57)."}, "notes": ["The constants are the independent ones, in Voigt's notation, with x along a and y in the plane of a and b.", "The first three moduli are a polycrystal's, as Hill's means of Reuss's and Voigt's bounds, and they give the sound speeds and the Debye temperature. The hydrostatic bulk modulus is a single crystal's, in the limit of zero pressure. The minimum conductivity is Cahill's estimate of what vibrations alone would carry in the same solid fully disordered, at high temperature, and isn't the crystal's.", "An elastically stable crystal can still have unstable vibrations.", "The remaining notes are on the crystal's structure and ground state.", "r²SCAN binds monovalent Cu in oxides too weakly against divalent Cu and the metal, by about 0.1 eV for each Cu atom in our test against measurement. So it makes Cu₂O unstable against CuO and Cu, though the real one is stable.", "r²SCAN puts Cu's and Ag's filled d levels too high, so such a compound's gap is typically 0.8 to 1.5 eV too narrow, and can close."], "values": {"bulk_modulus_GPa": 93.1, "shear_modulus_GPa": 43.0, "young_modulus_GPa": 112, "poisson_ratio": 0.3, "elastically_stable": true, "elastic_constants_GPa": {"C11": 174, "C12": 67.5, "C13": 57.4, "C22": 156, "C23": 65.6, "C33": 132, "C44": 49.1, "C55": 42.6, "C66": 35.3, "C15": 3.4, "C25": -1.5, "C35": -0.6, "C46": -0.1}, "density_g_per_cm3": 5.21, "hydrostatic_bulk_modulus_GPa": 92.4, "bulk_modulus_bounds_GPa": [92.4, 93.8], "shear_modulus_bounds_GPa": [42.5, 43.6], "universal_anisotropy_index": 0.14, "bulk_over_shear_modulus": 2.16, "young_moduli_along_x_y_z_GPa": [137, 114, 98.7], "linear_compressibilities_along_x_y_z_per_TPa": [2.97, 3.13, 4.73], "longitudinal_sound_speed_km_per_s": 5.37, "transverse_sound_speed_km_per_s": 2.87, "mean_sound_speed_km_per_s": 3.21, "debye_temperature_K": 384, "minimum_lattice_thermal_conductivity_W_per_m_K": 1.0}, "structure": {"cell": {"a": 22.109, "b": 3.614, "c": 11.298, "beta": 98.62}, "sites": [["Sr", "2a", 0, 0, 0], ["Sr", "4i", 0.0096, 0, 0.3087], ["Sr", "4i", 0.1866, 0, 0.3977], ["Sr", "4i", 0.1862, 0, 0.7251], ["Sr", "4i", 0.1934, 0, 0.0703], ["Cu", "4i", 0.3933, 0, 0.1238], ["Zn", "4i", 0.3899, 0, 0.7972], ["Zn", "4i", 0.3975, 0, 0.4616], ["O", "4i", 0.0811, 0, 0.5906], ["O", "4i", 0.0936, 0, 0.1437], ["O", "4i", 0.2974, 0, 0.7689], ["O", "4i", 0.3033, 0, 0.4297], ["O", "4i", 0.3095, 0, 0.0986], ["O", "4i", 0.4114, 0, 0.6355], ["O", "4i", 0.4748, 0, 0.1497]], "relaxed_in": "r²SCAN", "starting_structure": "a measured one from the Crystallography Open Database"}, "ground_state": {"method": "r²SCAN", "program": "dft", "energy_above_hull_meV_per_atom": 2, "magnetic_order": "none"}, "run_times": {"this_property": ["r²SCAN relaxation in a fixed cell for the elastic constants, 9 runs (29 atoms, 40 k-points): from 57 s to 2.1 min (both of those: 5 steps) on 4 vCPUs, summing to 13 min."]}}